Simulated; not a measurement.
{"formula": "NbI2Br2Cl", "space_group": "P-1", "property": "electric field gradients and quadrupole couplings", "method": {"name": "r²SCAN+rVV10", "program": "dft", "known_error": "In our tests on 74 crystals, 83 quadrupole couplings of various elements lay typically 10% from the measured ones, and within 25% four times in five, though small ones can be far off."}, "notes": ["The gradients are for atoms at rest. Vzz is the tensor's principal value of largest size. A coupling is the size of eQVzz/h, for the isotope's tabulated quadrupole moment Q (Stone, IAEA, INDC(NDS)-0833, 2021). A site's number counts its element's sites in the structure's order.", "Spin–orbit coupling is left out, which can move the gradients at and beside I. In our tests it moved some heavy elements' by next to nothing, and Bi's in Bi₂Se₃ by over half.", "The remaining notes are on the crystal's structure and ground state.", "With spin–orbit coupling a gap in r²SCAN+rVV10 is usually too narrow, so it needn't be nearer the real one than the gap without."], "caution": "Some of these results are doubtful; see the notes after them.", "structure": {"cell": {"a": 6.346, "b": 7.217, "c": 10.157, "alpha": 106.91, "beta": 90.69, "gamma": 114.66}, "sites": [["Nb", "2i", 0.1083, 0.2156, 0.2238], ["I", "2i", 0.1219, 0.8244, 0.5628], ["I", "2i", 0.2869, 0.1788, 0.9551], ["Br", "2i", 0.0844, 0.5882, 0.8499], ["Br", "2i", 0.4707, 0.5424, 0.3297], ["Cl", "2i", 0.2728, -0.0098, 0.2468]], "relaxed_in": "r²SCAN+rVV10", "starting_structure": "a calculated one from the Open Quantum Materials Database"}, "values": {"sites": {"Nb": {"Vzz_1e21_V_per_m2": -9.53, "asymmetry": 0.46, "isotope": "93Nb", "quadrupole_coupling_size_MHz": 73.8, "highest_NQR_line_MHz": 12.1}, "I1": {"Vzz_1e21_V_per_m2": 23.8, "asymmetry": 0.78, "isotope": "127I", "quadrupole_coupling_size_MHz": 395, "highest_NQR_line_MHz": 108}, "I2": {"Vzz_1e21_V_per_m2": -44.3, "asymmetry": 0.23, "isotope": "127I", "quadrupole_coupling_size_MHz": 736, "highest_NQR_line_MHz": 219}, "Br1": {"Vzz_1e21_V_per_m2": 14.6, "asymmetry": 0.07, "isotope": "79Br", "quadrupole_coupling_size_MHz": 109, "highest_NQR_line_MHz": 54.7}, "Br2": {"Vzz_1e21_V_per_m2": 15.8, "asymmetry": 0.84, "isotope": "79Br", "quadrupole_coupling_size_MHz": 118, "highest_NQR_line_MHz": 65.6}, "Cl": {"Vzz_1e21_V_per_m2": 6.76, "asymmetry": 0.06, "Vzz_axis": "at 13° to its shortest bond (to Nb)", "isotope": "35Cl", "quadrupole_coupling_size_MHz": 13.4, "highest_NQR_line_MHz": 6.68}}}, "ground_state": {"method": "r²SCAN+rVV10", "program": "dft", "energy_above_hull_meV_per_atom": 8, "magnetic_order": "none"}, "notes_on_the_results": {"notes": ["By Löwdin's projections, Cl's p orbital along the axis of Vzz holds 1.70 electrons, and the two across it 1.81 each on average. These counts move charge from anions to cations, so they compare only between sites with like neighbours, and to about 0.03 electron. In our tests an imbalance of under 0.2 electron followed the gradient poorly.", "Where the asymmetry is near 1, Vzz's sign and axis say little.", "The remaining notes are on the crystal's structure and ground state.", "In our tests on crystals of molecules, so narrow a gap in r²SCAN+rVV10 was typically 25 to 40% narrower than HSE06's."]}, "run_times": {"this_property": ["r²SCAN+rVV10 single point with electric field gradients (12 atoms, 100 k-points): 17 s on 16 vCPUs (Intel Xeon).", "r²SCAN+rVV10 single point (12 atoms, 100 k-points): 18 s on 16 vCPUs (Intel Xeon).", "Together these used 9.3 vCPU-minutes."]}}